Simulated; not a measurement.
{"reaction": "Sb(SH)3 → Sb(SH)2 + SH", "what": "Loss of SH from tris(sulfanyl)antimony as a radical, in the gas", "ligands": {"SH": "sulfanyl"}, "about": "Each species is calculated as one uncharged molecule in vacuum, in its lowest form found, whatever its form in a real solid, liquid or vapour. Molecules are chosen to fill series, and some have never been made.", "series": ["Loss of SH from M(SH)3 as a radical, in the gas", "Loss of X from SbX3 as a radical, in the gas", "Loss of SH from Sb(SH)Z2 as a radical, in the gas"], "method": {"program": "The DFT code, in Gaussian basis sets, with all electrons and scalar relativity (X2C).", "structures": "Shapes, conformers and spins were searched with the learned potential OrbMol-v2. The lowest few of each spin were then relaxed in PBE0-D3(BJ), which also gave the harmonic vibrations. That used x2c-TZVPPall on C and H, and the energies' basis on other atoms.", "energies": "Single points on those structures, each with a search for lower electronic states, in x2c-TZVPPall (quadruple zeta from K on) with added diffuse functions, and with no counterpoise correction. Open shells are unrestricted, and so is a singlet where that lowers it. Each species has the spin that is lowest in ωB97M-V, which is the main method. ωB97M(2) is a double hybrid.", "CCSD(T)": "On restricted Hartree–Fock orbitals, in x2c-TZVPPall, plus MP2's change on going to x2c-QZVPPall with added diffuse functions. Hf to Hg instead have cc-pwCVTZ-PP and cc-pwCVQZ-PP, with core potentials. The valence is correlated, with any shells just under it, and the rest is frozen. It isn't extrapolated to a complete basis.", "thermal_terms": "An ideal gas at 1 bar, of rigid rotors with PBE0-D3(BJ)'s unscaled harmonic vibrations. The entropy of modes under about 100 cm⁻¹ is damped by Grimme's formula. Only one conformer counts, so entropies and free energies of floppy molecules are rough. All the methods share these terms, and the spin–orbit shift.", "charges_and_bond_orders": "Intrinsic charges and spin populations come from the DFT code's own form of intrinsic atomic orbitals, and bond orders are Wiberg–Mayer indices in similar orbitals.", "spin_orbit_coupling": "Its shift is that of self-consistent two-component PBE0, in a triple-zeta basis with spin–orbit core potentials on heavy atoms. A light degenerate radical has its first-order lowering instead, and a free F, Cl or Br atom has its hydride's shift plus that lowering (an atom's from the DFT code's built-in PBE atom)."}, "check_against_measurements": "This reaction counts as unchecked, as the check had too few cases like it. On 36 measured main-group bond enthalpies (nearly all to H, halogens or alkyls, and none of them to Ga or In), ωB97M-V is off by a mean of 10 kJ/mol (3.1%), and passes the marks that were set beforehand.", "check_of_the_search": "Of 139 random reactions that were searched again, with 2.5 times the effort and other random starts, 0 of 263 species and 2 of 32 saddles came out over 4 kJ/mol lower. The largest fall in a barrier was 41 kJ/mol (13%). The reaction enthalpies moved by a mean of 0.1 kJ/mol (0.04%). That leaves out 1 whose repeat hadn't ended.", "products_less_reactants": {"enthalpy_at_298_K_kJ_per_mol": {"ωB97M-V": 247.4, "PBE0-D3(BJ)": 251.0, "r²SCAN-D4": 245.1, "ωB97M(2)": 251.9, "CCSD(T)": 244.7}, "agreement": "The 5 values agree on its sign. They span 7 kJ/mol, or 3% of ωB97M-V's.", "its_parts_kJ_per_mol": {"ωB97M-V electronic energy": 256.8, "spin–orbit shift": -3.4, "PBE0-D3(BJ) zero-point energy": -9.0, "heating to 298 K": 3.0}, "PBE0-D3(BJ)_entropy_at_298_K_J_per_mol_K": 148, "ωB97M-V_Gibbs_energy_at_1_bar_kJ_per_mol": {"298 K": 203, "500 K": 173, "700 K": 143}, "D3(BJ)_dispersion's_part_of_PBE0's_value_kJ_per_mol": 10.3}, "the_broken_bond_in_PBE0-D3(BJ)": {"ligand": "SH", "distances_Å": {"Sb–S": 2.43}, "bond_order": 0.93, "relaxed_force_constant_N_per_m": 169, "ligand's_intrinsic_charge_e": -0.25, "ligand's_Bader_charge_e": -0.41, "electronic_energy_to_part_the_unrelaxed_fragments_kJ_per_mol": 260, "their_relaxation_afterwards_kJ_per_mol": {"the rest": -1, "the ligand": 0}}, "ceilings_on_the_rate": {"method": "A rough ceiling, as no path was searched: the equilibrium constant, times the rate at which the two products would rejoin if every collision of hard spheres 5 Å across did so, and at most kT/h. A barrier to rejoining, a change of spin or the need to line up makes the real rate lower, perhaps by powers of ten. It's the forward rate alone, in the high-pressure limit, so a small molecule at a reactor's pressure can be far slower, and a surface far faster. The rates aren't checked against measurements, and an error of 10 kJ/mol changes one 8-fold at 300 °C. The methods share their entropies, whose error can be tenfold too, and isn't in the spread.", "200 °C": {"log10_of_the_rate_per_s": {"ωB97M-V": -9.7, "PBE0-D3(BJ)": -10.1, "r²SCAN-D4": -9.4, "ωB97M(2)": -10.2, "CCSD(T)": -9.4}, "spread_across_methods_in_powers_of_ten": 0.8, "in_ωB97M-V": {"set_by": "the products' parting", "ΔH_kJ_per_mol": 247, "log10_of_the_prefactor_of_exp(−ΔH/RT)_per_s": 17.6}}, "300 °C": {"log10_of_the_rate_per_s": {"ωB97M-V": -4.9, "PBE0-D3(BJ)": -5.3, "r²SCAN-D4": -4.7, "ωB97M(2)": -5.3, "CCSD(T)": -4.7}, "spread_across_methods_in_powers_of_ten": 0.7, "in_ωB97M-V": {"set_by": "the products' parting", "ΔH_kJ_per_mol": 246, "log10_of_the_prefactor_of_exp(−ΔH/RT)_per_s": 17.5}}, "400 °C": {"log10_of_the_rate_per_s": {"ωB97M-V": -1.6, "PBE0-D3(BJ)": -1.9, "r²SCAN-D4": -1.4, "ωB97M(2)": -2.0, "CCSD(T)": -1.4}, "spread_across_methods_in_powers_of_ten": 0.6, "in_ωB97M-V": {"set_by": "the products' parting", "ΔH_kJ_per_mol": 245, "log10_of_the_prefactor_of_exp(−ΔH/RT)_per_s": 17.4}}}, "species": [{"species": "Sb(SH)3", "name": "tris(sulfanyl)antimony", "formula": "H3S3Sb", "spin": "singlet", "starts_relaxed": {"by the learned potential": 32, "by DFT, until clearly higher": 5}, "in_PBE0-D3(BJ)": {"bonds_to_the_centre": [{"ligand": "SH", "count": 3, "distances_Å": {"Sb–S": 2.421}, "bond_order": 0.95, "relaxed_force_constant_N_per_m": 182, "ligand's_intrinsic_charge_e": -0.23}], "angles_degrees": {"S–Sb–S": [89, 98, 102]}, "centre's_charge_e": {"intrinsic": 0.72, "Bader": 1.19}, "dipole_moment_D": 1.59, "highest_filled_level_eV": -7.17, "orbital_gap_eV": 5.52, "zero_point_energy_kJ_per_mol": 72.7, "entropy_at_298_K_J_per_mol_K": 389, "strongest_harmonic_infrared_bands_[cm⁻¹,km/mol]": [[156, 25], [235, 19], [334, 46], [342, 32], [355, 13]], "atoms_Å": "Sb 0.000 0.000 0.000; S -0.290 0.259 -2.390; H -1.255 -0.673 -2.445; S 0.947 2.231 0.076; H 1.528 2.012 1.268; S 2.074 -1.262 0.106; H 2.706 -0.468 -0.774"}}, {"species": "Sb(SH)2", "name": "bis(sulfanyl)antimony", "formula": "H2S2Sb", "spin": "doublet", "⟨S²⟩_in_ωB97M-V": 0.754, "starts_relaxed": {"by the learned potential": 32, "by DFT, until clearly higher": 5}, "in_PBE0-D3(BJ)": {"bonds_to_the_centre": [{"ligand": "SH", "count": 2, "distances_Å": {"Sb–S": 2.415}, "bond_order": 1.06, "relaxed_force_constant_N_per_m": 190, "ligand's_intrinsic_charge_e": -0.21}], "angles_degrees": {"S–Sb–S": [91]}, "centre's_charge_e": {"intrinsic": 0.41, "Bader": 0.77}, "centre's_intrinsic_spin_population": 0.85, "dipole_moment_D": 2.12, "highest_filled_level_eV": -5.59, "orbital_gap_eV": 2.72, "zero_point_energy_kJ_per_mol": 47.5, "entropy_at_298_K_J_per_mol_K": 342, "strongest_harmonic_infrared_bands_[cm⁻¹,km/mol]": [[116, 25], [347, 39], [360, 14], [680, 6], [2703, 6]], "atoms_Å": "Sb 0.000 0.000 0.000; S -0.851 0.214 -2.249; H 0.374 0.311 -2.792; S -2.003 0.986 0.920; H -1.891 0.324 2.084"}}, {"species": "SH", "name": "sulfanyl radical", "formula": "HS", "smiles": "[SH]", "spin": "doublet", "⟨S²⟩_in_ωB97M-V": 0.753}], "run_times": ["search over shapes, conformers and spins, with the learned potential OrbMol-v2, 3 runs (2 to 7 atoms): 11 to 43 s each on 4 vCPUs (AMD EPYC).", "PBE0-D3(BJ) relaxations and vibrations, in the DFT code, 3 runs (2 to 7 atoms): 5 to 356 s each on 4 vCPUs (AMD EPYC).", "single points in four functionals, with PBE0's charges and bond orders, in the DFT code, 3 runs (2 to 7 atoms): 8 to 67 s each on 4 vCPUs (AMD EPYC).", "PBE0 single points without and with spin–orbit coupling, in the DFT code, 3 runs (2 to 7 atoms): 4 to 22 s each on 4 vCPUs (AMD EPYC).", "CCSD(T) in a triple-zeta basis, and MP2 in a quadruple-zeta one, in the DFT code, 2 runs (5 to 7 atoms): 37 to 38 s each on 8 vCPUs (AMD EPYC).", "CCSD(T) in a triple-zeta basis, and MP2 in a quadruple-zeta one, in the DFT code (2 atoms): 4 s on 4 vCPUs (AMD EPYC).", "PBE0-D3(BJ) single points of the two unrelaxed fragments, in the DFT code (5 atoms): 10 s on 4 vCPUs (AMD EPYC)."]}